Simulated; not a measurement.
{"material": "amorphous InLuO₃ on GaN", "family": "amorphous insulators on GaN and silicon carbide", "design": {"channel": "GaN", "host": "Lu", "guest": "In", "share": 0.5, "nitrogen": 0}, "what": "one cell of amorphous InLuO₃", "formula": "In22Lu22O66", "method": "Quenched from the melt with the learned potential PET-MAD, which also gave the vibrations, and relaxed with its cell in r²SCAN (our DFT code). The gap with vibrations is from one snapshot, so its difference from the gap at rest is noisy. A gap is at Γ. It passes over one filled level for every 20 anions, and up to as many empty ones that are spread over fewer than ten atoms. The optical permittivity is from r²SCAN in VASP.", "check_against_measurements": {"summary": "Barriers for holes were compared with 18 photoemission values from three groups, mostly of simple oxides on GaN. A change of insulator within one group's values was 0.63 eV off, against 1.03 eV for predicting no change, but among the metal oxides alone it was hardly better than predicting no change. Barriers for electrons failed the same check (1.6 eV off, no better than no change), and oxynitrides, the interface's own dipole and the other properties are unchecked.", "properties": {"barrier for holes": {"bar": "missed, with an error in a change of 0.63 eV, where 0.5 was allowed and predicting no change gives 1.03", "least_change_taken_as_resolved": "0.65 eV"}}, "failed": {"barrier for electrons": "an error in a change of 1.63 eV, against a bar of 0.50 and 1.60 for predicting no change"}}, "known_limit": "Against 12 measured cases on GaN and SiC, ten of this method's conduction edges were within about 0.8 eV, as often high as low. MgO's was about 3 eV too low, and that of an oxide of Al and Ti 1.5 eV too high. So a change in the barrier for electrons between insulators was no better than predicting none.", "caveats": ["By our own rule, a cell is partly crystallised if its cations' strongest Bragg peak is over half a perfect crystal's. Glassy ones have 0.15 to 0.4 of it, and some lie between.", "The hybrid's gaps of these glasses can miss those of real films by about 2 eV either way. Silica's is 9.9 eV against a measured 8.9 (Afanas'ev and Stesmans, 2000), and MgO's barriers on GaN are 2.3 eV for holes and 0.1 for electrons, against a measured 1.2 and 2.8 (Supardan and colleagues, 2019)."], "quench_ps": 13.8, "partly_crystallised": true, "density_g_cm3": 8.575, "optical_permittivity_zz": 4.204, "gap_ev": {"r2scan": 2.269, "hse06": 3.31, "dielectric_dependent_pbe0": 3.929, "dielectric_dependent_pbe0_with_vibrations": 3.638}, "cations": {"In": {"anions_around": 5.591, "median_bond_angstrom": 2.178}, "Lu": {"anions_around": 6.545, "median_bond_angstrom": 2.249}}, "largest_force_left_ev_angstrom": 0.029, "structure_from_learned_potential": {"lattice_angstrom": [[11.262, 0.0, 0.0], [0.0, 11.262, 0.0], [0.0, 0.0, 11.262]], "sites_fractional": [["In", 0.7574, 0.7329, 0.1548], ["O", 0.3443, 0.2992, 0.4879], ["O", 0.3027, 0.9274, 0.1152], ["Lu", 0.7571, 0.9576, 0.9481], ["O", 0.1625, 0.5824, 0.6269], ["Lu", 0.7857, 0.4944, 0.9057], ["O", 0.6022, 0.5443, 0.9584], ["O", 0.4388, 0.6262, 0.1614], ["Lu", 0.44, 0.9825, 0.8313], ["O", 0.0604, 0.1125, 0.8575], ["O", 0.4044, 0.8494, 0.703], ["O", 0.9535, 0.109, 0.3628], ["O", 0.5589, 0.1132, 0.7354], ["Lu", 0.9651, 0.466, 0.4476], ["O", 0.3528, 0.3714, 0.2055], ["In", 0.0544, 0.9386, 0.7414], ["Lu", 0.4964, 0.9537, 0.105], ["Lu", 0.4264, 0.2287, 0.3271], ["Lu", 0.3522, 0.2328, 0.0664], ["O", 0.0154, 0.7564, 0.7748], ["Lu", 0.5204, 0.7297, 0.6051], ["O", 0.7897, 0.698, 0.9092], ["O", 0.8599, 0.9349, 0.7744], ["Lu", 0.3063, 0.7176, 0.0625], ["O", 0.1142, 0.3395, 0.3925], ["In", 0.6262, 0.2219, 0.8825], ["O", 0.1492, 0.3324, 0.6761], ["In", 0.6723, 0.2099, 0.1707], ["O", 0.7661, 0.3344, 0.053], ["Lu", 0.2492, 0.706, 0.7732], ["O", 0.2449, 0.7597, 0.2868], ["O", 0.1786, 0.5668, 0.1429], ["Lu", 0.9213, 0.2019, 0.7234], ["In", 0.0436, 0.4776, 0.7415], ["Lu", 0.1774, 0.2054, 0.5327], ["O", 0.7569, 0.8751, 0.2985], ["In", 0.2401, 0.9514, 0.2799], ["In", 0.9811, 0.7188, 0.9499], ["O", 0.7996, 0.147, 0.8665], ["O", 0.0356, 0.0862, 0.6138], ["O", 0.5958, 0.6561, 0.4252], ["O", 0.8821, 0.6547, 0.2723], ["In", 0.2295, 0.2191, 0.8104], ["O", 0.3693, 0.6244, 0.9072], ["O", 0.78, 0.1391, 0.6051], ["Lu", 0.4876, 0.2295, 0.6069], ["In", 0.781, 0.7402, 0.4288], ["O", 0.4335, 0.8422, 0.9607], ["O", 0.933, 0.5539, 0.0375], ["O", 0.5783, 0.3526, 0.263], ["In", 0.9017, 0.9801, 0.2148], ["In", 0.7014, 0.9949, 0.6762], ["O", 0.8892, 0.848, 0.0736], ["In", 0.8544, 0.4572, 0.1741], ["O", 0.3177, 0.0985, 0.9324], ["O", 0.614, 0.3692, 0.5249], ["In", 0.5263, 0.4702, 0.1193], ["O", 0.0876, 0.5896, 0.3738], ["O", 0.8738, 0.5481, 0.7352], ["O", 0.4076, 0.5911, 0.6819], ["O", 0.6502, 0.8744, 0.5404], ["Lu", 0.8297, 0.7429, 0.72], ["In", 0.818, 0.2168, 0.4469], ["O", 0.5845, 0.0576, 0.965], ["O", 0.6549, 0.6392, 0.7069], ["O", 0.6626, 0.3817, 0.7911], ["Lu", 0.0613, 0.7103, 0.2206], ["O", 0.9521, 0.3527, 0.863], ["Lu", 0.4386, 0.71, 0.3277], ["In", 0.6581, 0.4807, 0.3769], ["O", 0.0459, 0.8878, 0.3034], ["O", 0.0411, 0.0803, 0.1123], ["O", 0.4889, 0.8878, 0.2823], ["O", 0.1245, 0.5769, 0.8772], ["O", 0.3054, 0.1187, 0.6645], ["In", 0.2314, 0.4751, 0.2969], ["O", 0.1546, 0.8594, 0.5864], ["In", 0.7281, 0.4682, 0.6383], ["In", 0.6078, 0.9767, 0.3887], ["O", 0.3932, 0.3426, 0.7353], ["In", 0.1041, 0.4544, 0.015], ["O", 0.3318, 0.5601, 0.4279], ["In", 0.0183, 0.9546, 0.4776], ["O", 0.6339, 0.8773, 0.8034], ["O", 0.3734, 0.7938, 0.4857], ["O", 0.6421, 0.8321, 0.0576], ["O", 0.8364, 0.3737, 0.338], ["Lu", 0.5784, 0.7271, 0.9067], ["O", 0.2085, 0.8886, 0.8369], ["O", 0.2146, 0.3186, 0.9662], ["Lu", 0.0838, 0.2066, 0.2522], ["O", 0.9027, 0.8181, 0.5427], ["O", 0.6888, 0.1368, 0.3427], ["O", 0.8028, 0.5614, 0.4903], ["O", 0.2641, 0.1527, 0.2327], ["Lu", 0.3089, 0.4589, 0.5949], ["O", 0.0085, 0.3368, 0.1366], ["O", 0.4961, 0.3306, 0.9825], ["In", 0.328, 0.9579, 0.5642], ["O", 0.4982, 0.1385, 0.1723], ["O", 0.9037, 0.3425, 0.5825], ["In", 0.4704, 0.4751, 0.8384], ["O", 0.2049, 0.0393, 0.4353], ["O", 0.122, 0.7884, 0.05], ["O", 0.4697, 0.0835, 0.4712], ["Lu", 0.1994, 0.704, 0.4784], ["O", 0.7985, 0.088, 0.1025], ["Lu", 0.9301, 0.2076, 0.9999], ["Lu", 0.1674, 0.983, 0.9935], ["O", 0.6884, 0.5545, 0.194]]}, "structure_after_r2scan": {"lattice_angstrom": [[11.197, -0.028, 0.438], [-0.028, 11.035, 0.134], [0.438, 0.134, 11.666]], "sites_fractional": [["In", 0.7564, 0.7364, 0.1561], ["O", 0.3508, 0.3027, 0.4863], ["O", 0.2976, 0.9287, 0.1149], ["Lu", 0.7601, 0.9605, 0.9426], ["O", 0.175, 0.5911, 0.6379], ["Lu", 0.7892, 0.4888, 0.9067], ["O", 0.6028, 0.5359, 0.9635], ["O", 0.4348, 0.6309, 0.1651], ["Lu", 0.4358, 0.975, 0.8297], ["O", 0.0614, 0.1104, 0.859], ["O", 0.4065, 0.8483, 0.6992], ["O", 0.9433, 0.1126, 0.3675], ["O", 0.5578, 0.1081, 0.7291], ["Lu", 0.9598, 0.4592, 0.4399], ["O", 0.3556, 0.3724, 0.1976], ["In", 0.0626, 0.9435, 0.7446], ["Lu", 0.4933, 0.9524, 0.1013], ["Lu", 0.4157, 0.225, 0.3219], ["Lu", 0.3478, 0.2289, 0.0626], ["O", 0.0187, 0.7576, 0.7825], ["Lu", 0.5243, 0.725, 0.6041], ["O", 0.7896, 0.6958, 0.9099], ["O", 0.8643, 0.9439, 0.7705], ["Lu", 0.3091, 0.7147, 0.0623], ["O", 0.1171, 0.3366, 0.3875], ["In", 0.619, 0.2149, 0.8718], ["O", 0.1526, 0.3365, 0.6761], ["In", 0.6729, 0.2118, 0.1721], ["O", 0.7687, 0.3411, 0.0596], ["Lu", 0.2603, 0.7029, 0.7776], ["O", 0.246, 0.7639, 0.2993], ["O", 0.177, 0.5649, 0.1521], ["Lu", 0.917, 0.2025, 0.7226], ["In", 0.049, 0.4847, 0.7493], ["Lu", 0.1775, 0.2104, 0.5329], ["O", 0.7545, 0.8689, 0.296], ["In", 0.2427, 0.9566, 0.2819], ["In", 0.9827, 0.7227, 0.9551], ["O", 0.7979, 0.1537, 0.8735], ["O", 0.0375, 0.091, 0.6157], ["O", 0.592, 0.655, 0.4252], ["O", 0.8865, 0.6489, 0.2582], ["In", 0.2313, 0.2212, 0.8094], ["O", 0.378, 0.6209, 0.9096], ["O", 0.7865, 0.1353, 0.6058], ["Lu", 0.4844, 0.2211, 0.6015], ["In", 0.7793, 0.7445, 0.4335], ["O", 0.4346, 0.8392, 0.9617], ["O", 0.934, 0.5488, 0.025], ["O", 0.5716, 0.3526, 0.2706], ["In", 0.8988, 0.9835, 0.2129], ["In", 0.7035, 0.985, 0.668], ["O", 0.8874, 0.857, 0.0647], ["In", 0.8539, 0.4637, 0.1729], ["O", 0.3169, 0.0989, 0.9288], ["O", 0.6336, 0.3528, 0.5247], ["In", 0.5257, 0.4694, 0.1242], ["O", 0.085, 0.5954, 0.3866], ["O", 0.8788, 0.5489, 0.7319], ["O", 0.4137, 0.5829, 0.6866], ["O", 0.6476, 0.877, 0.5315], ["Lu", 0.8347, 0.7442, 0.7267], ["In", 0.7956, 0.2209, 0.4502], ["O", 0.5793, 0.0488, 0.9548], ["O", 0.6614, 0.6397, 0.7004], ["O", 0.6633, 0.3833, 0.7902], ["Lu", 0.0668, 0.7154, 0.2335], ["O", 0.9487, 0.3517, 0.8572], ["Lu", 0.4381, 0.7096, 0.3301], ["In", 0.6561, 0.4782, 0.3787], ["O", 0.0414, 0.8976, 0.305], ["O", 0.0403, 0.0856, 0.112], ["O", 0.4804, 0.8955, 0.2807], ["O", 0.1354, 0.5747, 0.8784], ["O", 0.3011, 0.1178, 0.661], ["In", 0.2366, 0.4782, 0.3001], ["O", 0.1473, 0.8669, 0.5858], ["In", 0.7377, 0.4674, 0.638], ["In", 0.601, 0.9734, 0.3827], ["O", 0.3948, 0.3367, 0.7341], ["In", 0.1118, 0.4607, 0.0218], ["O", 0.3295, 0.5575, 0.4273], ["In", 0.0135, 0.9659, 0.4802], ["O", 0.6416, 0.8678, 0.7988], ["O", 0.374, 0.7871, 0.4923], ["O", 0.6401, 0.8295, 0.0589], ["O", 0.8324, 0.3746, 0.3352], ["Lu", 0.584, 0.7223, 0.914], ["O", 0.2125, 0.8885, 0.8393], ["O", 0.2122, 0.3156, 0.9665], ["Lu", 0.0749, 0.209, 0.2521], ["O", 0.8939, 0.824, 0.5434], ["O", 0.6907, 0.1337, 0.3368], ["O", 0.8001, 0.563, 0.4836], ["O", 0.258, 0.1542, 0.2303], ["Lu", 0.3139, 0.4602, 0.5974], ["O", 0.0047, 0.3385, 0.1362], ["O", 0.4939, 0.3247, 0.9756], ["In", 0.3263, 0.9567, 0.5629], ["O", 0.4985, 0.1405, 0.167], ["O", 0.9, 0.3459, 0.583], ["In", 0.4753, 0.4673, 0.839], ["O", 0.2097, 0.0452, 0.4351], ["O", 0.1214, 0.7824, 0.0558], ["O", 0.4659, 0.081, 0.4686], ["Lu", 0.1939, 0.7072, 0.487], ["O", 0.7956, 0.0853, 0.0993], ["Lu", 0.9324, 0.2113, 0.9974], ["Lu", 0.1645, 0.9786, 0.9968], ["O", 0.683, 0.5582, 0.1975]]}, "run_times": ["r²SCAN and HSE06 on the channel's crystal in our DFT code (4 atoms): 11 s on 16 vCPUs (Intel Xeon).", "melt, quench and vibrations of the glass with PET-MAD, 6 runs (110 atoms): 2,014 to 2,132 s each on 4 vCPUs (AMD EPYC).", "r²SCAN relaxation of the glass in our DFT code, 6 runs (110 atoms): 348 to 1,799 s each on 16 vCPUs (Intel Xeon).", "levels of the glass in our DFT code, once with HSE06 and twice with dielectric-dependent PBE0, 6 runs (110 atoms): 777 to 2,196 s each on 16 vCPUs (Intel Xeon).", "melt and quench of the insulator on the channel with PET-MAD, 10 runs (292 atoms): 897 to 1,682 s each on 16 vCPUs (AMD EPYC, Intel Xeon).", "r²SCAN relaxation of the stack in our DFT code, 10 runs (382 atoms): 546 to 1,204 s each on 16 vCPUs (Intel Xeon)."]}